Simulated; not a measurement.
{"series": "Splitting the dimer of B(OH)Z2, in the gas", "what_changes": "the ligand Z", "about": "These values are gathered from the members' own records, and the series may have further members that aren't given here. A pair of members is compared in the methods that have both. The methods disagree on it if two put it in opposite orders, each by more than any stated margin, and it's otherwise too close to tell if one is within that margin. Signs are counted likewise. A percentage is null where the mean size is within the margin. Agreement between methods doesn't show that they're right.", "quantities": [{"quantity": "the reaction's enthalpy at 298 K, in kJ/mol", "methods_and_checks": ["Single points, in Gaussian bases, on PBE0-D3(BJ) structures, with shared vibrational and spin–orbit terms. CCSD(T) is in a triple-zeta basis, with MP2's correction to quadruple zeta. A member may never have been made. The check that follows covers only the members that are marked as within it. On 20 measured enthalpies of splitting dimers (halides of Li, Na, K, Al, Ga, In, Sn and Fe, and Al2Me6), ωB97M-V is off by a mean of 5 kJ/mol (3.1%), and passes the marks that were set beforehand."], "members": [{"member": "BH2(OH) (Z = H)", "note": "The dimer is bridged by 2 OH.", "ωB97M-V": 29.5, "PBE0-D3(BJ)": 38.7, "r²SCAN-D4": 33.8, "ωB97M(2)": 28.1, "CCSD(T)": 28.6}, {"member": "BMe2(OH) (Z = Me)", "note": "The lowest dimer found is a loose pair, with no bonded bridge.", "ωB97M-V": 20.0, "PBE0-D3(BJ)": 20.8, "r²SCAN-D4": 20.7, "ωB97M(2)": 19.4, "CCSD(T)": 20.4}, {"member": "BCl2(OH) (Z = Cl)", "note": "The lowest dimer found is a loose pair, with no bonded bridge.", "ωB97M-V": 21.5, "PBE0-D3(BJ)": 22.8, "r²SCAN-D4": 22.7, "ωB97M(2)": 21.7, "CCSD(T)": 22.4}], "agreement": {"margin": 4.0, "all methods": {"on_each_member's_sign": {"agree": 3, "disagree": 0}, "on_each_pair's_order": {"agree": 2, "disagree": 0, "too_close_to_tell": 1}}, "PBE0-D3(BJ) against ωB97M-V": {"on_each_member's_sign": {"agree": 3, "disagree": 0}, "on_each_pair's_order": {"agree": 2, "disagree": 0, "too_close_to_tell": 1}, "mean_difference": 3.77, "mean_absolute_difference_as_percent_of_the_mean_size": 15.9, "mean_absolute_difference_in_changes_between_members_as_percent_of_their_mean_size": 88.4}, "r²SCAN-D4 against ωB97M-V": {"on_each_member's_sign": {"agree": 3, "disagree": 0}, "on_each_pair's_order": {"agree": 2, "disagree": 0, "too_close_to_tell": 1}, "mean_difference": 2.07, "mean_absolute_difference_as_percent_of_the_mean_size": 8.7, "mean_absolute_difference_in_changes_between_members_as_percent_of_their_mean_size": 37.9}, "ωB97M(2) against ωB97M-V": {"on_each_member's_sign": {"agree": 3, "disagree": 0}, "on_each_pair's_order": {"agree": 2, "disagree": 0, "too_close_to_tell": 1}, "mean_difference": -0.6, "mean_absolute_difference_as_percent_of_the_mean_size": 3.1, "mean_absolute_difference_in_changes_between_members_as_percent_of_their_mean_size": 16.8}, "CCSD(T) against ωB97M-V": {"on_each_member's_sign": {"agree": 3, "disagree": 0}, "on_each_pair's_order": {"agree": 2, "disagree": 0, "too_close_to_tell": 1}, "mean_difference": 0.133, "mean_absolute_difference_as_percent_of_the_mean_size": 3.1, "mean_absolute_difference_in_changes_between_members_as_percent_of_their_mean_size": 18.9}}}]}